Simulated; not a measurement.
{"formula": "Y3Mg3PtZn2", "space_group": "P-62m", "property": "surface energy and work function", "of": {"face": "(1 1 -2 0)", "terminations": ["2 Mg, with PtZn2 at 0.88 Å beneath it as cut", "Mg, with 2 Y at 0.27 Å beneath it as cut"]}, "method": {"name": "r²SCAN on a slab", "program": "dft", "known_error": "In our r²SCAN tests, work functions were 0.2 eV too low on average and up to 0.7 (37 faces of 16 crystals), and five elements' mean surface energies within 21% of measurement; compounds' are untested."}, "notes": ["The surface stress is rough: in our test on one face of a metal, it went from 0.8 to 1.9 N/m with the mesh and the thickness.", "The cut breaks 18.5 Y–Mg (3.36 to 3.39 Å), 7.4 Mg–Zn (2.89 Å), 7.4 Y–Zn (3.09 Å) and 1.8 Y–Pt (3.00 Å) bonds per nm², for the two new faces together.", "The slab's two sides differ, so its energy and stress are their means, and any pair of numbers is in the order of the terminations.", "The slab is bare and stoichiometric. A learned potential (PET-OMat) chose its cut and starting positions, from which r²SCAN relaxed it, with its middle held. A reconstruction may have been missed, and no other thickness was tried.", "The values leave out spin–orbit coupling."], "values": {"mean_surface_energy_J_per_m2": 1.09, "work_function_eV": [3.6, 3.12], "mean_tensile_surface_stress_averaged_over_directions_N_per_m": 0.8, "outer_atoms_move_out_from_slab_middle_A": [{"Mg": -0.03}, {"Mg": -0.06}]}, "structure": {"cell": {"a": 7.42, "c": 4.216}, "sites": [["Y", "3f", 0.4047, 0, 0], ["Mg", "3g", 0.7616, 0, 0.5], ["Pt", "1a", 0, 0, 0], ["Zn", "2d", "1/3", "2/3", 0.5]], "relaxed_in": "r²SCAN", "starting_structure": "a calculated one from the Open Quantum Materials Database", "slab": {"atoms": 27, "thickness_A": 11.1, "surface_cell": {"a": 4.22, "b": 12.85, "gamma": 90.0}}}, "ground_state": {"method": "r²SCAN", "program": "dft", "energy_above_hull_meV_per_atom": 24, "magnetic_order": "none"}, "notes_on_the_results": {"notes": ["Another cut of this face gives 1.15 J/m², as the mean of its two sides."]}, "run_times": {"this_property": ["The learned potential PET-OMat, first guess at the structure, which DFT may not use (9 atoms): 11 s on 4 vCPUs (AMD EPYC).", "The learned potential PET-OMat, screening and relaxations of candidate slabs, 3 runs (at most 112 atoms): from 27 s (1 face) to 3.4 min (11 faces) on 16 vCPUs, summing to 4.4 min.", "r²SCAN relaxation in a fixed cell, 4 runs (cell with vacuum, 4 steps): from 20 s (27 atoms, 25 k-points) to 3.1 min (54 atoms, 18 k-points) on 16 vCPUs, summing to 4.5 min.", "r²SCAN single point, 5 runs: from 17 s (27 atoms, 64 k-points, cell with vacuum) to 4.1 min (54 atoms, 39 k-points, cell with vacuum) on 16 vCPUs, summing to 6.4 min.", "r²SCAN single point, 3 runs (9 atoms): from 52 s (1,024 k-points) to 2.4 min (1,170 k-points) on 4 vCPUs (Intel Xeon), summing to 5.4 min.", "Together these used 4.5 vCPU-hours.", "These runs were for 4 cuts of its faces together."]}}